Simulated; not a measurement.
{"formula": "Mg2In8Ga", "space_group": "P4/mmm", "property": "electric field gradients and quadrupole couplings", "method": {"name": "r²SCAN", "program": "dft", "known_error": "In our tests on 74 crystals, 83 quadrupole couplings of various elements lay typically 10% from the measured ones, and within 25% four times in five, though small ones can be far off."}, "notes": ["Spin–orbit coupling is left out, which can move the gradients at and beside In. In our tests it moved some heavy elements' by next to nothing, and Bi's in Bi₂Se₃ by over half."], "caution": "Some of these results are doubtful; see the notes after them.", "structure": {"cell": {"a": 4.561, "c": 13.016}, "sites": [["Mg", "2g", 0, 0, 0.3266], ["In", "2e", 0, 0.5, 0.5], ["In", "2h", 0.5, 0.5, 0.3184], ["In", "4i", 0, 0.5, 0.1432], ["Ga", "1a", 0, 0, 0]], "relaxed_in": "r²SCAN", "starting_structure": "a calculated one from the Alexandria database"}, "values": {"sites": null}, "ground_state": {"method": "r²SCAN", "program": "dft", "energy_above_hull_meV_per_atom": 40, "magnetic_order": "none"}, "notes_on_the_results": {"notes": ["The gradients are for atoms at rest. Vzz is the tensor's principal value of largest size, in 10²¹ V/m², and η its asymmetry. C_Q is the size of eQVzz/h, for ⁶⁹Ga, which has spin 3/2 and Q = +171 mb (Stone, IAEA, INDC(NDS)-0833, 2021). A site's number counts its element's sites in the structure's order. None is given as a value, since a gradient at Ga didn't settle.", "The gradient at Ga didn't settle, since its Vzz of about +0.42 changes by 0.21 on a coarser mesh of k-points.", "Vzz at other sites: Mg +0.10, In1 +3.42, In2 +3.73, In3 −4.38 (with η = 0.85, so of unsure sign).", "At another element's site that isn't called unsure, a coarser mesh of k-points may change the gradient by up to a quarter, or by 0.04 × 10²¹ V/m² where it is small."]}, "run_times": {"this_property": ["r²SCAN single point with electric field gradients (11 atoms, 726 k-points): 10 s on 16 vCPUs (AMD EPYC).", "r²SCAN single point with electric field gradients (11 atoms, 324 k-points): 18 s on 4 vCPUs (AMD EPYC).", "Together these used 3.9 vCPU-minutes."]}}